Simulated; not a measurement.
{"material": "amorphous La₄₄Hf₂₈Sr₂₈ oxide", "nominal_atomic_percent": {"Hf": 11.2, "La": 17.6, "O": 60.0, "Sr": 11.2}, "how_its_cells_were_made": "The learned potential PET-MAD-S 1.6 cooled 6 melts of about 102 atoms (starting temperature 4400 to 4500 K) at 97 to 99 K/ps, with its pressure corrected to DFT's, to 45% of their starting temperature, and then to 300 K in a few ps. VASP, in r²SCAN+rVV10 without spin, then relaxed each glass's atoms and volume at 0 K. Springs kept the hot anions from pairing. So fast a quench leaves more disorder than a real glass has, and the composition may really crystallise or unmix.", "cell": "Number 6 of 6. One cell's values scatter about the glass's.", "atoms_in_the_cell": {"Hf": 11, "La": 18, "O": 60, "Sr": 11}, "structure": {"method": "A learned potential's quench, last relaxed in r²SCAN+rVV10 by our DFT code.", "cubic_cell_side_angstrom": 11.866, "positions_angstrom": {"Hf": [[3.76, 6.12, 9.07], [2.49, 0.32, 11.42], [11.69, 9.48, 0.28], [5.95, 9.15, 2.56], [1.29, 3.03, 10.1], [3.2, 5.6, 5.84], [1.34, 6.06, 11.4], [8.22, 11.62, 8.31], [7.71, 1.88, 10.39], [9.78, 9.77, 3.08], [10.32, 4.41, 4.27]], "La": [[11.63, 10.25, 6.41], [8.33, 6.91, 2.04], [6.65, 5.39, 5.27], [9.11, 3.03, 7.46], [0.71, 7.51, 3.24], [4.44, 3.37, 11.74], [4.43, 6.22, 2.47], [9.83, 1.04, 4.55], [10.03, 4.37, 10.94], [7.67, 3.33, 1.95], [9.52, 7.68, 5.89], [10.19, 8.11, 9.51], [3.59, 9.48, 5.01], [1.25, 11.36, 3.14], [2.11, 9.1, 8.69], [4.61, 11.77, 8.49], [10.99, 1.35, 1.04], [0.34, 5.48, 7.66]], "O": [[9.7, 10.28, 8.25], [4.28, 1.33, 6.83], [7.76, 11.61, 10.44], [0.25, 9.42, 10.16], [10.59, 2.94, 5.6], [4.45, 4.82, 4.45], [4.76, 5.69, 7.19], [3.06, 1.91, 9.99], [10.3, 5.5, 6.09], [10.65, 11.15, 11.86], [4.93, 4.67, 9.88], [0.05, 0.22, 5.11], [8.57, 0.8, 6.58], [9.81, 11.72, 2.55], [0.71, 1.62, 2.6], [4.93, 7.56, 9.69], [8.03, 9.45, 2.17], [0.51, 3.93, 11.76], [8.48, 5.13, 3.69], [3.98, 8.62, 2.5], [3.13, 11.71, 4.33], [2.4, 6.74, 7.54], [8.59, 5.26, 0.51], [6.22, 7.71, 0.81], [11.42, 7.85, 7.44], [7.95, 7.82, 9.62], [9.89, 2.91, 2.92], [9.64, 10.14, 4.97], [8.14, 3.81, 9.67], [0.84, 7.52, 0.81], [2.19, 4.79, 9.73], [6.58, 10.78, 7.6], [10.06, 7.74, 3.56], [1.65, 10.75, 0.69], [11.69, 3.31, 8.85], [5.68, 10.55, 1.1], [0.04, 5.21, 3.41], [9.07, 2.32, 0.1], [1.22, 9.37, 4.77], [3.34, 1.46, 0.93], [2.72, 6.94, 4.45], [5.67, 10.37, 4.1], [6.38, 2.07, 0.06], [3.91, 9.66, 7.32], [7.52, 7.11, 6.43], [1.93, 4.2, 6.27], [11.65, 9.58, 2.37], [11.5, 6.1, 10.1], [5.73, 4.6, 1.38], [9.96, 8.44, 0.1], [0.74, 1.24, 11.02], [6.56, 1.47, 8.77], [9.36, 1.36, 9.13], [6.37, 7.26, 3.49], [2.47, 7.31, 10.36], [2.8, 5.28, 0.82], [7.17, 3.44, 6.33], [3.36, 10.75, 10.29], [1.23, 11.26, 7.85], [6.99, 1.4, 3.16]], "Sr": [[6.21, 8.4, 7.88], [7.74, 0.04, 1.22], [5.3, 3.28, 7.86], [4.77, 0.44, 2.59], [3.92, 8.87, 11.84], [7.64, 9.36, 11.4], [1.56, 3.72, 2.33], [11.27, 11.74, 9.57], [6.35, 0.63, 5.53], [6.73, 6.04, 10.79], [1.94, 1.45, 6.16]]}}, "density": {"method": "The volume that VASP's r²SCAN+rVV10 gave after the learned potential's quench.", "known_error": "It was 4% from the measured density (root mean square) in 45 oxide glasses and dense films.", "g_per_cm3": 6.35}, "thermal_conductivity": {"method": "Calculated by the harmonic theory of Allen and Feldman, in r²SCAN+rVV10 without spin, by our plane-wave PAW DFT code. That relaxed the cell's atoms again at its volume, to 0.003 eV/Å, and found its force constants by perturbation theory, at 500 eV and Γ. They were interpolated to 4×4×4 wavevectors, with the long-ranged forces of the Born charges. A mode's diffusivity sums its couplings to the others by the heat flux, and we gave that sum's delta function a Gaussian's standard deviation of 0.85 meV, which is four spacings of the lower half of the modes. The modes have Bose–Einstein statistics, and the structure is frozen at every temperature. Anharmonicity, the long free paths of sound waves, any electrons' heat and a film's interfaces are left out.", "known_error": "It usually reads low, and it failed its check on films. For about 55 bulk oxide glasses at room temperature, it gave a median 0.8 of the measured value, and 0.65 to 1.1 for eight in ten. About a quarter of those were measured as diffusivities, which we multiplied by our own heat capacities. For 19 oxide and nitride films the median was 0.8 too, but that range was 0.5 to 1.6, and it predicted the changes between one laboratory's films no better than assuming none. In–Zn and In–Ga–Zn oxides read 0.45 to 0.75, and no oxide of Hf or Zr could be checked. Other temperatures are nearly unchecked, and the cold values can be much lower still, as Si₃N₄'s was at 100 K.", "at_300_k_w_per_m_k": 0.67, "along_x_y_and_z_at_300_k_w_per_m_k": [0.648, 0.7, 0.662], "by_temperature_w_per_m_k": {"100 K": 0.396, "150 K": 0.509, "200 K": 0.585, "250 K": 0.636, "300 K": 0.67, "400 K": 0.711, "500 K": 0.732, "600 K": 0.744}}, "dielectric_response": {"method": "Perturbation theory in r²SCAN+rVV10 by our DFT code, on a shifted 2×2×2 mesh, with the ions' part from the harmonic modes at Γ. One soft mode can dominate that part in a cell.", "known_error": "These weren't themselves checked against measurements. In 356 oxide cells both constants were a median 2% above those of a method in VASP, whose static constant erred by about 25% against measured oxides. That one was 1.6 to 1.8 times too high for five of nine films with much La or Zr, and only 0.4 to 0.6 of the four highest measured constants, those of Nb₂O₅, SrTa₂O₆, LaLuO₃ and a bismuth borate.", "electronic_dielectric_constant": 3.83, "static_dielectric_constant": 19.1, "mean_born_charges_e": {"Hf": 4.38, "La": 3.98, "O": -2.45, "Sr": 2.5}}, "run_times": ["r²SCAN+rVV10 relaxation, perturbation theory with a field and Allen–Feldman sums in our DFT code (100 atoms): 1,016 s on 16 vCPUs (AMD EPYC)."]}